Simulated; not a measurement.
{"formula": "BaSrHfZrO6", "space_group": "P2_1", "property": "Seebeck coefficient against doping and temperature", "of": {"carriers": "electrons"}, "method": {"name": "Boltzmann equation at a constant relaxation time, on r²SCAN's bands with spin–orbit coupling", "program": "The DFT code and BoltzTraP2 26.3.1", "known_error": "In our only tests with gaps over 1 eV in r²SCAN, on three oxides and TiCoSb, whose gaps reach 2.2 eV, it fell short of all 14 measured coefficients, typically by a third. Our checks add no k-points between the lines that a note describes, so a value can occasionally be off by several times what they show, above all where many bands cross near an edge, as in a supercell."}, "notes": ["Each mass is that of one parabolic band with as many electrons and the same conductivity or Seebeck coefficient.", "The values without an axis are for grains of all orientations side by side. In so low a symmetry the axes are the conductivity's principal ones, which are found anew at each doping and temperature.", "While one sign of carrier conducts, the coefficient depends on how the relaxation time changes with energy, and not on its length. The second set of values has scattering in proportion to the density of states, which in doped crystals missed measurements by more, nearly always falling short, and sometimes had the wrong sign.", "Doping only moves the Fermi level in the static crystal's bands, which is crude at 10²¹ per cm³. Phonon drag and polarons are left out, and whether the crystal can be so doped or so heated isn't calculated.", "The remaining notes are on the crystal's structure and ground state.", "The gap in r²SCAN is typically 20 to 30% too narrow, by our tests."], "caution": "Some of these results are doubtful; see the notes after them.", "values": {"net_doping_per_cm3": [1e+18, 1e+19, 1e+20, 1e+21], "seebeck_coefficient_microvolt_per_K": {"300 K": [-482, -291, -139, -53], "600 K": [-615, -418, -236, -101], "900 K": [-690, -492, -301, -140]}, "seebeck_coefficient_with_scattering_by_density_of_states_microvolt_per_K": {"300 K": [-400, -209, -71, -24], "600 K": [-515, -320, -147, -50], "900 K": [-590, -393, -208, -79]}, "seebeck_coefficient_by_axis_microvolt_per_K": {"best conducting": {"300 K": [-475, -283, -132, -53], "600 K": [-605, -409, -228, -99], "900 K": [-683, -485, -295, -137]}, "second": {"300 K": [-477, -285, -133, -54], "600 K": [-607, -411, -229, -100], "900 K": [-684, -486, -296, -138]}, "third": {"300 K": [-521, -331, -169, -54], "600 K": [-648, -451, -260, -105], "900 K": [-712, -514, -319, -147]}}, "conductivity_over_relaxation_time_1e18_per_ohm_m_s": {"300 K": [0.043, 0.42, 4.0, 37], "600 K": [0.04, 0.4, 3.9, 37], "900 K": [0.038, 0.38, 3.8, 36]}, "conductivity_over_relaxation_time_by_axis_1e18_per_ohm_m_s": {"best conducting": {"300 K": [0.057, 0.56, 5.0, 42], "600 K": [0.049, 0.49, 4.7, 42], "900 K": [0.045, 0.45, 4.4, 41]}, "second": {"300 K": [0.052, 0.51, 4.7, 40], "600 K": [0.046, 0.45, 4.4, 39], "900 K": [0.042, 0.42, 4.1, 38]}, "third": {"300 K": [0.019, 0.19, 2.3, 29], "600 K": [0.024, 0.25, 2.6, 29], "900 K": [0.027, 0.27, 2.7, 28]}}, "fermi_level_above_the_conduction_band_bottom_eV": {"300 K": [-0.07, -0.01, 0.08, 0.27], "600 K": [-0.22, -0.1, 0.04, 0.26], "900 K": [-0.39, -0.21, -0.02, 0.23]}, "conductivity_mass_in_electron_masses": {"300 K": [0.66, 0.67, 0.7, 0.76], "600 K": [0.71, 0.71, 0.73, 0.77], "900 K": [0.74, 0.74, 0.75, 0.79]}, "seebeck_mass_in_electron_masses": {"300 K": [0.92, 0.95, 1.2, 1.8], "600 K": [1.3, 1.3, 1.4, 1.8], "900 K": [1.5, 1.5, 1.6, 1.9]}, "highest_power_factor_over_relaxation_time_1e10_W_per_m_K2_s": {"300 K": 11, "600 K": 37, "900 K": 70}, "doping_at_that_power_factor_per_cm3": {"300 K": 8e+20, "600 K": 1e+21, "900 K": 1e+21}, "seebeck_coefficient_at_that_power_factor_microvolt_per_K": {"300 K": -59, "600 K": -101, "900 K": -140}, "with_a_coefficient_of_at_least_100_microvolt_per_K": {"highest_power_factor_over_relaxation_time_1e10_W_per_m_K2_s": {"300 K": 9.2}, "doping_at_that_power_factor_per_cm3": {"300 K": 2e+20}, "seebeck_coefficient_at_that_power_factor_microvolt_per_K": {"300 K": -101}}, "gap_of_these_bands_eV": 4.17}, "structure": {"cell": {"a": 5.881, "b": 5.869, "c": 8.274, "beta": 90.02}, "sites": [["Ba", "2a", 0.2453, 0, 0.0001], ["Sr", "2a", 0.2508, 0.9831, 0.4999], ["Hf", "2a", 0.2495, 0.4947, 0.2545], ["Zr", "2a", 0.2494, 0.4946, 0.7454], ["O", "2a", 0.0105, 0.7582, 0.7702], ["O", "2a", 0.0123, 0.7567, 0.2298], ["O", "2a", 0.186, 0.504, 0.4993], ["O", "2a", 0.293, 0.4949, 0.0012], ["O", "2a", 0.4876, 0.2353, 0.286], ["O", "2a", 0.4898, 0.2335, 0.714]], "relaxed_in": "r²SCAN", "starting_structure": "a calculated one from the Materials Project"}, "ground_state": {"method": "r²SCAN", "program": "dft", "energy_above_hull_meV_per_atom": 12, "magnetic_order": "none"}, "notes_on_the_results": {"notes": ["The bands have a gap of 4.17 eV, against a gap of 4.20 eV without spin–orbit coupling.", "Within 0.3 eV of their bottom, the conduction bands have minima at Γ (one valley), at Γ (one valley, 0.06 eV higher), at Γ (one valley, 0.19 eV higher) and at the zone-boundary point k = (0, 0, 0.5) (one valley, in one spin–orbit branch, 0.19 eV higher). Here k is in the reciprocal axes of the conventional cell. Valleys with a barrier of under 15 meV between them count as one. Where the coupling parts the spins, a valley that is named for a point may lie beside it. Where two bands cross, the interpolation can make the crossing look like a valley.", "The sums count the calculated bands' states within 1.2 eV of the band edges, with BoltzTraP2's limit on the Fermi function's argument (fd._FD_XMAX) set to 60. For the second set, our script finds the mean squared velocity at each energy in bins of 0.005 meV, on up to eight randomly shifted k-meshes.", "BoltzTraP2 interpolated the bands from 866 k-points that symmetry leaves distinct, and misses further points near the edges by about 1 meV. The crystal's lattice planes lie up to 8.3 Å apart, so each k-point near a band edge was put on a line of 12 across the zone, at right angles to those planes. As a check, the sums were repeated with lines of half as many, and with a Fourier series that is smoother from one line to the next, each time with other random shifts. That changes the given tables of Seebeck coefficients and conductivities by 2% or less, with a coefficient's size taken as at least 86 μV/K and at most 500.", "The highest power factor is sought among the dopings of 10¹⁷ to 10²¹ per cm³ that give the coefficient the carriers' own sign, and leave the Fermi level within 0.5 eV of the gap. At 600 and 900 K it is still rising at one of those limits. At 300 K its coefficient is under 100 μV/K in size, so the carriers' own conduction of heat would leave a poor thermoelectric.", "The remaining notes are on the crystal's structure and ground state.", "An estimate puts this formula's other structure higher. It rests on a stored DFT result in the DFT code's r²SCAN+rVV10, shifted by a fit to the scale of the DFT code's r²SCAN. Only the shift depends on a structure that a learned potential relaxed."]}, "run_times": {"this_property": ["r²SCAN+SOC single point with band energies, 4 runs (20 atoms, 36 k-points): from 1.7 min (bands at 48 k-points) to 3.6 min (bands at 137 k-points) on 16 vCPUs (Intel Xeon), summing to 11 min.", "r²SCAN+SOC single point with band energies, 3 runs (20 atoms, 36 k-points, bands at 166 k-points): 3.6 to 7.2 min each on 16 vCPUs (Intel Xeon), summing to 15 min.", "BoltzTraP2, band interpolation and Boltzmann transport, 3 runs (20 atoms, 42 bands): from 89 s to 95 s (both of those: 866 irreducible k-points) on 4 vCPUs (AMD EPYC), summing to 4.6 min.", "BoltzTraP2, band interpolation and search for valleys (20 atoms, 42 bands, 374 irreducible k-points): 6 s on 4 vCPUs (AMD EPYC).", "Together these used 7.3 vCPU-hours."]}}